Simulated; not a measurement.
{"formula": "ZnSnSi2O6", "space_group": "C2/c", "property": "spin–orbit splittings at the band edges", "method": {"name": "r²SCAN with spin–orbit coupling", "program": "dft", "known_error": "In our tests on 11 semiconductors with no atom heavier than tellurium, r²SCAN's split-off energies were typically 5% under the measured ones (in Carrier and Wei, arXiv:cond-mat/0403409), while its gaps are usually too narrow, and its spin splittings have had only one test against measurement (Sakano et al., arXiv:1205.3005)."}, "notes": ["The bands, and so the gap, were made self-consistent with spin–orbit coupling, with no atom moved.", "The crystal has an inversion, which with time reversal keeps every level twofold, so no band's spins are split.", "Coordinates of k are in the reciprocal axes of the conventional cell.", "The remaining notes are on the crystal's structure and ground state.", "The gap in r²SCAN is typically 20 to 30% too narrow, by our tests."], "values": {"r²SCAN_gap_without_the_coupling_eV": 3.61, "r²SCAN_gap_with_the_coupling_eV": 3.59, "valence_top_at": "Γ", "conduction_bottom_at": "near k = (0.79, 0, −0.02)", "valence_spin_splitting_meV": 0, "valence_spin_splitting_coefficient_α_eV_Å": 0, "conduction_spin_splitting_meV": 0, "conduction_spin_splitting_coefficient_α_eV_Å": 0}, "structure": {"cell": {"a": 10.816, "b": 9.629, "c": 5.438, "beta": 110.21}, "sites": [["Zn", "4e", 0, 0.2132, 0.25], ["Sn", "4e", 0, 0.6498, 0.25], ["Si", "8f", 0.2285, 0.0944, 0.7193], ["O", "8f", 0.0905, 0.1812, 0.6179], ["O", "8f", 0.1441, 0.3071, 0.1671], ["O", "8f", 0.2278, 0.0084, 0.4586]], "relaxed_in": "r²SCAN", "starting_structure": "a calculated one from the Alexandria database"}, "ground_state": {"method": "r²SCAN", "program": "dft", "energy_above_hull_meV_per_atom": 86, "magnetic_order": "none"}, "notes_on_the_results": {"notes": ["Without the coupling, neither edge is a threefold level that lies clear of the other bands, so no split-off energy is given."]}, "run_times": {"this_property": ["r²SCAN+SOC single point with band energies (20 atoms, 40 k-points, with a search for the band edges over many further k-points): 14 s on 16 vCPUs (AMD EPYC)."]}}